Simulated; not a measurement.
{"formula": "C13H19N3O2", "space_group": "P2_1", "property": "band gap", "method": {"name": "HSE06, without phonons or spin–orbit coupling, but for the values that name the coupling", "program": "dft", "known_error": "In our tests on crystals of molecules or rare-gas atoms, HSE06's gap was 2 to 4.6 eV narrower than our G₀W₀'s and 3.8 narrower than one measured band gap, though 0.3 above one edge of absorption."}, "notes": ["Coordinates of k are in the reciprocal axes of the conventional cell."], "structure": {"cell": {"a": 6.093, "b": 11.367, "c": 9.276, "beta": 106.13}, "sites": [["C", "2a", 0.0134, 0, 0.2083], ["C", "2a", 0.0265, 0.2112, 0.1384], ["C", "2a", 0.0781, 0.0992, 0.1225], ["C", "2a", 0.1082, 0.1066, 0.62], ["C", "2a", 0.085, 0.7527, 0.746], ["C", "2a", 0.0871, 0.64, 0.3154], ["C", "2a", 0.1322, 0.6575, 0.6423], ["C", "2a", 0.1609, 0.5349, 0.7098], ["C", "2a", 0.3172, 0.6231, 0.4319], ["C", "2a", 0.3274, 0.6913, 0.5755], ["C", "2a", 0.3501, 0.437, 0.9255], ["C", "2a", 0.4415, 0.4801, 0.0855], ["C", "2a", 0.4703, 0.3276, 0.8922], ["H", "2a", 0.0706, 0.2792, 0.0693], ["H", "2a", 0.1089, 0.0114, 0.6025], ["H", "2a", 0.077, 0.5855, 0.2166], ["H", "2a", 0.0661, 0.7319, 0.2778], ["H", "2a", 0.1645, 0.9571, 0.2816], ["H", "2a", 0.1676, 0.0745, 0.0409], ["H", "2a", 0.1635, 0.4689, 0.6239], ["H", "2a", 0.2732, 0.1315, 0.6946], ["H", "2a", 0.236, 0.8058, 0.797], ["H", "2a", 0.3139, 0.7858, 0.5501], ["H", "2a", 0.3469, 0.5291, 0.4556], ["H", "2a", 0.3565, 0.5619, 0.0995], ["H", "2a", 0.3455, 0.8425, 0.0799], ["H", "2a", 0.3749, 0.996, 0.8892], ["H", "2a", 0.4071, 0.3066, 0.773], ["H", "2a", 0.411, 0.4149, 0.1642], ["H", "2a", 0.4385, 0.2532, 0.9584], ["H", "2a", 0.454, 0.6543, 0.3871], ["H", "2a", 0.4902, 0.6777, 0.6605], ["O", "2a", 0.1097, 0.4113, 0.8924], ["O", "2a", 0.3699, 0.5306, 0.8271], ["N", "2a", 0.088, 0.3298, 0.3603], ["N", "2a", 0.0876, 0.1634, 0.4762], ["N", "2a", 0.1744, 0.2731, 0.4784]], "relaxed_in": "r²SCAN+rVV10", "starting_structure": "a measured one from the Crystallography Open Database"}, "values": {"band_gap_eV": 4.85, "gap_type": "indirect", "valence_top_at": "zone-boundary point k = (0.5, 0, 0)", "conduction_bottom_at": "zone-boundary point k = (0, 0, 0.5)", "least_direct_gap_eV": 4.9, "least_direct_gap_at": "zone-boundary point k = (0.5, 0, 0)", "band_gap_with_spin_orbit_eV": 4.85}, "ground_state": {"method": "r²SCAN+rVV10", "program": "dft", "energy_above_hull_meV_per_atom": 222, "band_gap_eV": 3.75, "magnetic_order": "none"}, "notes_on_the_results": {"notes": ["Spin–orbit coupling doesn't change the gap in r²SCAN on this structure, and so is taken not to change HSE06's.", "The remaining notes are on the crystal's structure and ground state.", "Its volume ends 6% smaller than in the measured structure from which it began. The calculation leaves out thermal and zero-point expansion."]}, "run_times": {"this_property": ["HSE06 single point with band energies (74 atoms, 12 k-points, bands at 7 k-points): 41 s on 16 vCPUs (AMD EPYC).", "r²SCAN single point, 2 runs (74 atoms): 16 s (20 k-points) and 40 s (72 k-points) on 16 vCPUs (Intel Xeon).", "r²SCAN single point with band energies, 2 runs (74 atoms, 20 k-points): 22 s (bands at 69 k-points) and 64 s (bands at 50 k-points) on 16 vCPUs.", "r²SCAN+SOC single point with band energies (74 atoms, 20 k-points, with a search for the band edges over many further k-points): 4.3 min on 16 vCPUs (Intel Xeon).", "Together these used 2.0 vCPU-hours.", "Of these, the runs added for a study of the band edges with spin–orbit coupling (methods run: r²SCAN, r²SCAN+SOC) used 1.8 vCPU-hours.", "A calculation may also rest on runs that weren't added for it."]}}